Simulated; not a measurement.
{"formula": "K2NaRhCl6", "space_group": "P-3m1", "property": "refractive index and optical absorption", "method": {"name": "r²SCAN+rVV10 by independent particles, moved to HSE06's gap, without excitons, local fields, phonons or spin–orbit coupling", "program": "dft", "known_error": "In our tests on 54 crystals with direct gaps over 1.2 eV, it missed the refractive index measured below the gap by 3% on average, while Abbe numbers were about a quarter too high, and absorption near the edge was often only half the measured."}, "notes": ["If this gap lies between the filled and the empty d levels of Rh, excitations within that shell can absorb light far below it.", "The onsets share the error of HSE06's gap. In our tests on 13 compounds of Ru, Rh or Os without moments, to which it gave under 2.3 eV, HSE06's gap was always wider than the measured one, by 0.35 eV on average.", "The remaining notes are on the crystal's structure and ground state.", "In our tests on compounds of Rh, Ir, Pd, Pt or Au with oxygen or a halogen, the gap in r²SCAN+rVV10 was typically 30 to 50% narrower than HSE06's, which may itself be too wide."], "values": {"refractive_index_at_long_wavelengths": 1.76, "electronic_permittivity": 3.09, "refractive_index_at_589_nm": 1.8, "refractive_index_at_589_nm_by_polarisation": {"across c": 1.8, "along c": 1.79}, "birefringence_at_long_wavelengths": 0.008, "birefringence_at_589_nm": 0.011, "abbe_number": 24, "onset_of_direct_absorption_at_1_per_μm_eV": 3.69, "onset_above_band_gap_eV": 0.27, "onset_of_direct_absorption_at_10_per_μm_eV": 4.89, "direct_absorption_at_589_nm_per_μm": 0, "efficiency_of_an_ideal_solar_cell_0.5_μm_thick_by_direct_absorption_percent": 0.7}, "structure": {"cell": {"a": 6.829, "c": 6.521}, "sites": [["K", "2d", "1/3", "2/3", 0.3266], ["Na", "1a", 0, 0, 0], ["Rh", "1b", 0, 0, 0.5], ["Cl", "6i", 0.1625, 0.8375, 0.7093]], "relaxed_in": "r²SCAN+rVV10", "starting_structure": "a calculated one, made by putting other elements into a structure from the Materials Project or the Crystallography Open Database and relaxing it with the learned potential PET-OMat"}, "ground_state": {"method": "r²SCAN+rVV10", "program": "dft", "energy_above_hull_meV_per_atom": 17, "magnetic_order": "none"}, "notes_on_the_results": {"notes": ["Every transition is moved up by 1.38 eV, which makes the least direct gap 3.48 eV, as in HSE06. The band gap in HSE06 is 3.43 eV, and without phonons nothing is absorbed between the two.", "The transition across r²SCAN+rVV10's least direct gap, at M, is forbidden or nearly so: its Kane energy 2|p|²/m is under 0.01 eV. The first transition at that point whose mean Kane energy is 1 eV or more lies 2.94 eV higher.", "The polarisations' onsets lie close together: their spread, from where one reaches 1 per μm to where all do, is 0.07 eV.", "Up to 10 eV, the mean ε₂, smoothed by 0.1 eV, has peaks of 0.24 at 3.9 eV, 4.9 at 5.3 eV, 4.5 at 7.0 eV and 0.78 at 8.1 eV."]}, "run_times": {"this_property": ["HSE06 single point with band energies (10 atoms, 48 k-points, bands at 1 k-point): 27 s on 16 vCPUs (Intel Xeon).", "r²SCAN+rVV10 single point with independent-particle optics (10 atoms, 80 k-points, 96 bands, k·p interpolation between the k-points): 22 s on 4 vCPUs (AMD EPYC).", "r²SCAN+rVV10 single point with independent-particle optics (10 atoms, 80 k-points, 1 k-point for the optics, 24 empty bands): 12 s on 4 vCPUs (AMD EPYC).", "Together these used 9.5 vCPU-minutes."]}}